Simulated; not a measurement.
{"formula": "NaBiCd2Cl8", "space_group": "P2/m", "property": "effective masses", "method": {"name": "r²SCAN+rVV10 without spin–orbit coupling or phonons, as the bare bands' conductivity masses, averaged over each edge's carriers at 300 K", "program": "The DFT code and BoltzTraP2 26.3.1", "known_error": "Without spin–orbit coupling, masses in compounds of Tl, Pb, Bi, Po or At can be far off, and in our tests on two lead chalcogenides were about four times the measured ones or more."}, "notes": ["A carrier's mass is the harmonic mean over directions.", "The distance to the next band is the least at one k-point, among the states within 0.1 eV of the edge.", "Spin–orbit coupling on its heavy atoms can change the masses markedly.", "Coordinates of k are in the reciprocal axes of the conventional cell.", "The remaining notes are on the crystal's structure and ground state.", "Without spin–orbit coupling, the gap in r²SCAN+rVV10 of a compound of Pb, Bi or Po can be far wider than the real one, as it is in PbTe and Bi₂Te₃.", "With spin–orbit coupling a gap in r²SCAN+rVV10 is usually too narrow, so it needn't be nearer the real one than the gap without."], "structure": {"cell": {"a": 6.056, "b": 7.97, "c": 6.414, "beta": 90.01}, "sites": [["Na", "1a", 0, 0, 0], ["Bi", "1b", 0, 0.5, 0], ["Cd", "2l", 0.5, 0.2374, 0.5], ["Cl", "2m", 0.263, 0, 0.3451], ["Cl", "2n", 0.2647, 0.5, 0.3506], ["Cl", "4o", 0.2512, 0.2534, 0.8366]], "relaxed_in": "r²SCAN+rVV10", "starting_structure": "a calculated one from the Alexandria database"}, "values": {"electron_mass_mₑ": 0.65, "electron_masses_by_direction_mₑ": {"along [101]": 0.27, "along b": 1.6, "at 4° from [10−1]": 3.3}, "electron_density_of_states_mass_mₑ": 1.1, "effective_density_of_conduction_states_at_300_K_per_cm3": 2.7e+19, "conduction_bottom_at": "zone-boundary point k = (0.5, 0, 0)", "distance_to_the_next_conduction_band_eV": 0.64, "hole_mass_mₑ": 2.1, "hole_masses_by_direction_mₑ": {"at 3° from the normal to the bc plane": 1.6, "at 3° from c": 2.4, "along b": 2.7}, "hole_density_of_states_mass_mₑ": 3.5, "effective_density_of_valence_states_at_300_K_per_cm3": 1.7e+20, "valence_top_at": "near k = (0.32, 0.5, 0.25)", "distance_to_the_next_valence_band_eV": 0.27}, "ground_state": {"method": "r²SCAN+rVV10", "program": "dft", "energy_above_hull_meV_per_atom": 22, "magnetic_order": "none"}, "run_times": {"this_property": ["r²SCAN+rVV10 single point with band energies, 6 runs (12 atoms, 36 k-points): from 8 s (bands at 53 k-points) to 31 s (bands at 320 k-points) on 16 vCPUs (Intel Xeon), summing to 2.0 min.", "r²SCAN+rVV10 single point with band energies (12 atoms, 36 k-points, bands at 1 k-point): 13 s on 4 vCPUs (Intel Xeon).", "BoltzTraP2, band interpolation and Boltzmann transport (12 atoms, 5 bands, 816 irreducible k-points): 20 s on 4 vCPUs (AMD EPYC).", "Together these used 34 vCPU-minutes."]}}